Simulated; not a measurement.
{"formula": "Mg2Mo3O8", "space_group": "P6_3mc", "property": "surface energy and band edges", "of": {"face": "(1 0 -1 0)", "termination": "2 O, with Mg2O2 at 0.89 Å beneath it as cut"}, "method": {"name": "r²SCAN+U (U = 2.7 eV on Mo) on a slab, with HSE06 for the band edges that are marked so", "program": "dft", "known_error": "In our tests on ten faces, ionisation energies were on average 0.4 eV off in HSE06 and 0.8 in r²SCAN, and up to 1.1 and 1.7 too low (MgO), and seven faces' affinities 0.3 and 0.4 eV off on average, and up to 0.9 and 1.2; the surface energy is untested. No slab in those tests had a U."}, "notes": ["The band edges are the crystal's own, and leave out the face's states in the gap.", "The cut isn't flat, but goes round some atoms.", "The cut breaks 10.5 Mg–O (2.05 to 2.11 Å) and 10.5 Mo–O (2.08 to 2.15 Å) bonds per nm², for the two new faces together.", "With a U, the d or f electrons at a face may have several states, and no other was sought.", "The slab is bare and stoichiometric. A learned potential (PET-OMat) chose its cut and starting positions, from which r²SCAN+U relaxed it, with its middle held. A reconstruction may have been missed.", "The remaining notes are on the crystal's structure and ground state.", "In our tests on oxides, the gap in r²SCAN with a U missed measured ones by 0.5 eV on average, and was about as often too wide as too narrow.", "A U works against bonds between atoms of Mo or W, and favours moments in their place: in our tests with r²SCAN, it removed the pairs of MoO₂'s measured structure, and took the real La₂Mo₂O₇ from 9 to 67 meV per atom above the hull. This crystal has such bonds, so its energy above the hull is probably too high."], "values": {"surface_energy_J_per_m2": 1.93, "ionisation_energy_eV": 6.41, "electron_affinity_eV": 3.91, "ionisation_energy_hse06_eV": 6.85, "electron_affinity_hse06_eV": 3.87, "gap_at_face_eV": 0.76, "filled_surface_states_above_valence_top_eV": 1.48, "empty_surface_states_below_conduction_bottom_eV": 0.25, "tensile_surface_stress_averaged_over_directions_N_per_m": -1.7, "outer_atoms_move_out_from_slab_middle_A": {"O": -0.02}}, "structure": {"cell": {"a": 5.764, "c": 9.909}, "sites": [["Mg", "2b", "1/3", "2/3", 0], ["Mg", "2b", "1/3", "2/3", 0.4347], ["Mo", "6c", 0.1456, 0.8544, 0.6964], ["O", "2a", 0, 0, 0.0532], ["O", "2b", "1/3", "2/3", 0.8021], ["O", "6c", 0.1678, 0.8322, 0.3129], ["O", "6c", 0.4873, 0.5127, 0.5801]], "relaxed_in": "r²SCAN+U (U = 2.7 eV on Mo)", "starting_structure": "a measured one from the Crystallography Open Database", "slab": {"atoms": 130, "thickness_A": 25.0, "surface_cell": {"a": 5.76, "b": 9.91, "gamma": 90.0}}}, "ground_state": {"method": "r²SCAN+U", "program": "dft", "energy_above_hull_meV_per_atom": 68, "magnetic_order": "none"}, "notes_on_the_results": {"notes": ["Another cut of this face gives 2.16 J/m²."]}, "run_times": {"this_property": ["The learned potential PET-OMat, first guess at the structure, which DFT may not use (26 atoms): 12 s on 4 vCPUs (AMD EPYC).", "The learned potential PET-OMat, screening and relaxations of candidate slabs, 6 runs: from 12 s (at most 128 atoms) to 6.1 min (at most 200 atoms, 7 faces) on 16 vCPUs, summing to 16 min.", "r²SCAN+U single point, 12 runs: from 12 s (26 atoms, 72 k-points) to 15 min (78 atoms, 100 k-points, cell with vacuum) on 16 vCPUs, summing to 51 min.", "r²SCAN+U single point, 3 runs (26 atoms): from 15 s (48 k-points) to 51 s (105 k-points) on 4 vCPUs (AMD EPYC), summing to 1.7 min.", "r²SCAN+U single point, 7 runs (cell with vacuum): from 38 min (182 atoms, 8 k-points) to 3.0 h (182 atoms, 30 k-points) on 32 vCPUs, summing to 13 h.", "r²SCAN+U single point, with its SCF unconverged, 6 runs (cell with vacuum): from 18 min (156 atoms, 8 k-points) to 80 min (156 atoms, 40 k-points) on 32 vCPUs, summing to 4.4 h.", "r²SCAN+U single point, out of memory, 2 runs (156 atoms, 40 k-points, cell with vacuum): 28 to 62 s each on 32 vCPUs.", "r²SCAN+U relaxation in a fixed cell, 4 runs (cell with vacuum): from 6.8 min (78 atoms, 6 k-points, 10 steps) to 37 min (130 atoms, 12 k-points, 7 steps) on 16 vCPUs (AMD EPYC), summing to 86 min.", "r²SCAN+U single point with band energies, 2 runs (130 atoms, 15 k-points, bands at 18 k-points, cell with vacuum): 6.3 to 10 min each on 32 vCPUs (AMD EPYC).", "r²SCAN+U single point with band energies (26 atoms, 48 k-points, bands at 1 k-point): 18 s on 4 vCPUs (AMD EPYC).", "HSE06 single point with band energies (26 atoms, 48 k-points, bands at 1 k-point): 38 s on 16 vCPUs (AMD EPYC).", "HSE06 single point, 2 runs (78 atoms, 6 k-points, cell with vacuum): 21 to 26 min each on 16 vCPUs (AMD EPYC).", "Together these used 625 vCPU-hours.", "These runs were for 7 cuts of its faces together."]}}